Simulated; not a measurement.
{"series": "Core levels after a step on several surfaces: first HfCl₄ binds at X–H and loses Cl as HCl; then H₂O replaces the grafted group's Cl with OH, releasing HCl (three times); and in this step the grafted group loses OH as H₂O to another X–H", "what_changes": "the surface", "about": "These values are gathered from the members' own records, and the series may have further members that aren't given here. A pair of members is compared in the methods that have both. The methods disagree on it if two put it in opposite orders, each by more than any stated margin, and it's otherwise too close to tell if one is within that margin. Signs are counted likewise. A percentage is null where the mean size is within the margin. Agreement between methods doesn't show that they're right.", "quantities": [{"quantity": "Hf 4f7/2 binding energy from the clean face's vacuum level, in eV", "methods_and_checks": ["Plane-wave PAW DFT in VASP 6.6.1, as the difference of total energies with and without a core hole, corrected on a surface for the hole's periodic images. Each functional takes the same structure, which r²SCAN+rVV10 in our DFT code relaxed, mostly from a learned potential's proposal. Each element's binding energies are tied to one measured line, so the functionals' agreement on their size shows little, and it's their changes between members that test them. The runs have a frozen core, and on our test molecules r²SCAN's 2p shifts of Al, Si, P and S were on average 6 to 7% larger than all-electron PySCF's, by up to 0.6 eV, and some metals' were off by as large a share or more. A small shift whose initial- and final-state parts nearly cancel can be off by a larger one. A member with unlike atoms of an element gives the sort that its note names. Unless the quantity names an element, that atom can be of another element from one member to the next, as the one that binds comes first. Outside metals each face has its own zero, its vacuum level, so a change of binding energy between faces includes that of their potentials, and spectra wouldn't show it as it stands. Members can differ in their site and coverage, and their own records have the known errors."], "members": [{"member": "amorphous SiO₂ with 4.1 OH per nm²", "note": "4f7/2 of Hf in H2HfO2, bonded to 2 O, and to 3 O of the surface; its sort is unchecked against measurements", "r²SCAN": 23.09, "HSE06": 23.11, "PBEsol": 22.71}, {"member": "hydroxylated monoclinic HfO₂(-111), with 2.3 terminal OH and 2.3 bridging OH per nm²", "note": "4f7/2 of Hf in H2HfO2, bonded to 2 O, and to 2 O of the surface; its sort is unchecked against measurements", "r²SCAN": 21.62, "HSE06": 21.63, "PBEsol": 21.28}, {"member": "hydroxylated α-Al₂O₃(0001), with 15.3 bridging OH per nm²", "note": "4f7/2 of Hf in H2HfO2, bonded to 2 O, and to 3 O of the surface; its own record has a doubt; its sort is unchecked against measurements", "r²SCAN": 20.35, "HSE06": 20.33, "PBEsol": 20.01}], "agreement": {"margin": 0.1, "all methods": {"on_each_member's_sign": {"agree": 3, "disagree": 0}, "on_each_pair's_order": {"agree": 3, "disagree": 0}}, "HSE06 against r²SCAN": {"on_each_member's_sign": {"agree": 3, "disagree": 0}, "on_each_pair's_order": {"agree": 3, "disagree": 0}, "mean_difference": 0.00333, "mean_absolute_difference_as_percent_of_the_mean_size": 0.1, "mean_absolute_difference_in_changes_between_members_as_percent_of_their_mean_size": 1.5}, "PBEsol against r²SCAN": {"on_each_member's_sign": {"agree": 3, "disagree": 0}, "on_each_pair's_order": {"agree": 3, "disagree": 0}, "mean_difference": -0.353, "mean_absolute_difference_as_percent_of_the_mean_size": 1.6, "mean_absolute_difference_in_changes_between_members_as_percent_of_their_mean_size": 1.5}}}, {"quantity": "O 1s binding energy from the clean face's vacuum level, in eV", "methods_and_checks": ["Plane-wave PAW DFT in VASP 6.6.1, as the difference of total energies with and without a core hole, corrected on a surface for the hole's periodic images. Each functional takes the same structure, which r²SCAN+rVV10 in our DFT code relaxed, mostly from a learned potential's proposal. Each element's binding energies are tied to one measured line, so the functionals' agreement on their size shows little, and it's their changes between members that test them. The runs have a frozen core, and on our test molecules r²SCAN's 2p shifts of Al, Si, P and S were on average 6 to 7% larger than all-electron PySCF's, by up to 0.6 eV, and some metals' were off by as large a share or more. A small shift whose initial- and final-state parts nearly cancel can be off by a larger one. A member with unlike atoms of an element gives the sort that its note names. Unless the quantity names an element, that atom can be of another element from one member to the next, as the one that binds comes first. Outside metals each face has its own zero, its vacuum level, so a change of binding energy between faces includes that of their potentials, and spectra wouldn't show it as it stands. Members can differ in their site and coverage, and their own records have the known errors."], "members": [{"member": "amorphous SiO₂ with 4.1 OH per nm²", "note": "1s of O in H2HfO2, bonded to H and Hf; its sort is unchecked against measurements", "r²SCAN": 537.96, "HSE06": 537.94, "PBEsol": 537.97}, {"member": "hydroxylated monoclinic HfO₂(-111), with 2.3 terminal OH and 2.3 bridging OH per nm²", "note": "1s of O in H2HfO2, bonded to H and Hf, and to Hf of the surface; its sort is unchecked against measurements", "r²SCAN": 537.34, "HSE06": 537.37, "PBEsol": 537.33}, {"member": "hydroxylated α-Al₂O₃(0001), with 15.3 bridging OH per nm²", "note": "1s of O in H2HfO2, bonded to H and Hf; its own record has a doubt; its sort is unchecked against measurements", "r²SCAN": 535.63, "HSE06": 535.6, "PBEsol": 535.65}], "agreement": {"margin": 0.1, "all methods": {"on_each_member's_sign": {"agree": 3, "disagree": 0}, "on_each_pair's_order": {"agree": 3, "disagree": 0}}, "HSE06 against r²SCAN": {"on_each_member's_sign": {"agree": 3, "disagree": 0}, "on_each_pair's_order": {"agree": 3, "disagree": 0}, "mean_difference": -0.00667, "mean_absolute_difference_as_percent_of_the_mean_size": 0.0, "mean_absolute_difference_in_changes_between_members_as_percent_of_their_mean_size": 2.6}, "PBEsol against r²SCAN": {"on_each_member's_sign": {"agree": 3, "disagree": 0}, "on_each_pair's_order": {"agree": 3, "disagree": 0}, "mean_difference": 0.00667, "mean_absolute_difference_as_percent_of_the_mean_size": 0.0, "mean_absolute_difference_in_changes_between_members_as_percent_of_their_mean_size": 1.3}}}, {"quantity": "shift from the substrate's own line, of a surface atom that the species has changed, in eV", "methods_and_checks": ["Plane-wave PAW DFT in VASP 6.6.1, as the difference of total energies with and without a core hole, corrected on a surface for the hole's periodic images. Each functional takes the same structure, which r²SCAN+rVV10 in our DFT code relaxed, mostly from a learned potential's proposal. Each element's binding energies are tied to one measured line, so the functionals' agreement on their size shows little, and it's their changes between members that test them. The runs have a frozen core, and on our test molecules r²SCAN's 2p shifts of Al, Si, P and S were on average 6 to 7% larger than all-electron PySCF's, by up to 0.6 eV, and some metals' were off by as large a share or more. A small shift whose initial- and final-state parts nearly cancel can be off by a larger one. A member with unlike atoms of an element gives the sort that its note names. Unless the quantity names an element, that atom can be of another element from one member to the next, as the one that binds comes first. Outside metals each face has its own zero, its vacuum level, so a change of binding energy between faces includes that of their potentials, and spectra wouldn't show it as it stands. Members can differ in their site and coverage, and their own records have the known errors."], "members": [{"member": "amorphous SiO₂ with 4.1 OH per nm²", "note": "1s of surface O bonded to Si, and to Hf of the species; its sort is unchecked against measurements", "r²SCAN": -1.03, "HSE06": -1.0, "PBEsol": -0.94}, {"member": "hydroxylated monoclinic HfO₂(-111), with 2.3 terminal OH and 2.3 bridging OH per nm²", "note": "4f7/2 of surface Hf bonded to 6 O, and to O of the species; its sort is unchecked against measurements", "r²SCAN": 0.3, "HSE06": 0.33, "PBEsol": 0.28}, {"member": "hydroxylated α-Al₂O₃(0001), with 15.3 bridging OH per nm²", "note": "1s of surface O bonded to 2 Al, and to Hf of the species; its own record has a doubt; its sort is unchecked against measurements", "r²SCAN": -0.16, "HSE06": -0.13, "PBEsol": -0.13}], "agreement": {"margin": 0.1, "all methods": {"on_each_member's_sign": {"agree": 3, "disagree": 0}, "on_each_pair's_order": {"agree": 3, "disagree": 0}}, "HSE06 against r²SCAN": {"on_each_member's_sign": {"agree": 3, "disagree": 0}, "on_each_pair's_order": {"agree": 3, "disagree": 0}, "mean_difference": 0.03, "mean_absolute_difference_as_percent_of_the_mean_size": 6.0, "mean_absolute_difference_in_changes_between_members_as_percent_of_their_mean_size": 0.0}, "PBEsol against r²SCAN": {"on_each_member's_sign": {"agree": 3, "disagree": 0}, "on_each_pair's_order": {"agree": 3, "disagree": 0}, "mean_difference": 0.0333, "mean_absolute_difference_as_percent_of_the_mean_size": 9.4, "mean_absolute_difference_in_changes_between_members_as_percent_of_their_mean_size": 8.3}}}]}